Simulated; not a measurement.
{"material": "amorphous Hf₆₀Zr₂₈Al₁₂ oxide", "nominal_atomic_percent": {"Al": 4.08, "Hf": 20.41, "O": 65.99, "Zr": 9.52}, "how_its_cells_were_made": "The learned potential PET-MAD-S 1.6 cooled 6 melts of about 99 atoms (starting temperature 4000 to 4500 K) at 89 to 300 K/ps, with its pressure corrected to DFT's, to 45% of their starting temperature, and then to 300 K in a few ps. VASP, in r²SCAN+rVV10 without spin, then relaxed each glass's atoms and volume at 0 K. Springs kept the hot anions from pairing. So fast a quench leaves more disorder than a real glass has, and the composition may really crystallise or unmix.", "cell": "Number 3 of 6. One cell's values scatter about the glass's.", "atoms_in_the_cell": {"Al": 4, "Hf": 20, "O": 66, "Zr": 10}, "structure": {"method": "A learned potential's quench, last relaxed in r²SCAN+rVV10 by our DFT code.", "cubic_cell_side_angstrom": 10.609, "positions_angstrom": {"Al": [[1.58, 10.41, 7.41], [6.55, 0.89, 1.96], [4.47, 2.77, 3.95], [2.3, 0.94, 3.79]], "Hf": [[4.38, 8.84, 2.75], [1.37, 8.33, 2.88], [7.87, 6.7, 6.0], [8.48, 3.32, 0.67], [9.77, 0.39, 2.23], [4.9, 1.49, 8.53], [0.4, 2.41, 9.36], [6.48, 8.71, 0.56], [3.23, 7.46, 7.65], [6.67, 9.15, 7.85], [5.12, 4.9, 6.1], [3.69, 4.33, 9.15], [8.45, 0.32, 9.9], [10.09, 8.46, 8.26], [2.45, 10.26, 10.38], [7.59, 2.66, 4.19], [9.82, 7.28, 0.61], [10.23, 5.39, 4.28], [0.67, 5.41, 7.71], [5.0, 3.87, 1.3]], "O": [[5.98, 7.88, 9.38], [2.68, 9.74, 3.87], [5.34, 10.24, 1.67], [8.35, 4.56, 4.16], [8.69, 10.29, 7.9], [10.27, 8.91, 2.05], [9.4, 10.38, 4.24], [3.14, 2.27, 2.75], [2.44, 5.93, 9.07], [5.9, 3.26, 5.05], [4.78, 7.75, 1.05], [7.55, 8.79, 5.93], [2.65, 9.22, 1.44], [0.16, 9.57, 6.58], [5.37, 9.38, 4.43], [3.03, 0.94, 7.43], [5.7, 0.22, 7.08], [0.97, 6.88, 4.2], [10.03, 3.98, 8.24], [1.12, 7.34, 7.41], [1.0, 1.06, 2.55], [3.47, 3.81, 5.12], [10.26, 6.65, 9.37], [8.64, 7.23, 4.17], [9.46, 5.87, 2.17], [1.88, 3.59, 8.32], [3.07, 8.27, 9.56], [4.14, 0.11, 9.72], [0.52, 1.39, 7.56], [1.2, 7.05, 1.17], [6.63, 10.16, 9.66], [8.57, 2.28, 5.94], [4.32, 4.65, 3.01], [5.01, 8.35, 7.0], [1.03, 9.8, 9.0], [8.03, 7.44, 7.95], [2.68, 9.19, 6.72], [4.8, 5.74, 8.02], [10.15, 0.78, 0.32], [7.78, 4.48, 9.72], [1.18, 1.36, 5.18], [6.24, 6.1, 4.9], [9.25, 8.93, 10.08], [7.24, 1.76, 0.53], [1.12, 4.36, 3.2], [7.69, 6.98, 0.63], [5.03, 5.43, 10.49], [6.56, 8.01, 2.71], [3.78, 1.32, 4.91], [8.98, 2.2, 9.36], [9.68, 5.89, 6.26], [7.9, 10.15, 1.52], [1.94, 1.71, 10.53], [6.72, 2.2, 8.32], [7.04, 5.05, 7.18], [7.08, 0.68, 3.74], [6.98, 4.42, 1.68], [2.88, 4.41, 0.68], [5.71, 2.37, 2.62], [3.17, 7.13, 2.92], [4.25, 3.24, 7.47], [1.13, 4.51, 5.84], [4.64, 2.81, 10.15], [10.55, 3.54, 0.47], [8.89, 2.3, 2.54], [3.48, 6.22, 5.88]], "Zr": [[7.5, 6.12, 2.74], [2.68, 5.5, 4.13], [8.12, 3.37, 7.8], [7.49, 9.3, 4.03], [3.07, 6.87, 0.38], [4.24, 10.13, 5.91], [2.3, 2.67, 6.4], [6.63, 6.03, 9.16], [1.61, 3.06, 1.63], [9.85, 0.59, 6.03]]}}, "density": {"method": "The volume that VASP's r²SCAN+rVV10 gave after the learned potential's quench.", "known_error": "It was 4% from the measured density (root mean square) in 45 oxide glasses and dense films.", "g_per_cm3": 7.85}, "thermal_conductivity": {"method": "Calculated by the harmonic theory of Allen and Feldman, in r²SCAN+rVV10 without spin, by our plane-wave PAW DFT code. That relaxed the cell's atoms again at its volume, to 0.003 eV/Å, and found its force constants by perturbation theory, at 500 eV and Γ. They were interpolated to 4×4×4 wavevectors, with the long-ranged forces of the Born charges. A mode's diffusivity sums its couplings to the others by the heat flux, and we gave that sum's delta function a Gaussian's standard deviation of 1.2 meV, which is four spacings of the lower half of the modes. The modes have Bose–Einstein statistics, and the structure is frozen at every temperature. Anharmonicity, the long free paths of sound waves, any electrons' heat and a film's interfaces are left out.", "known_error": "It usually reads low, and it failed its check on films. For about 55 bulk oxide glasses at room temperature, it gave a median 0.8 of the measured value, and 0.65 to 1.1 for eight in ten. About a quarter of those were measured as diffusivities, which we multiplied by our own heat capacities. For 19 oxide and nitride films the median was 0.8 too, but that range was 0.5 to 1.6, and it predicted the changes between one laboratory's films no better than assuming none. In–Zn and In–Ga–Zn oxides read 0.45 to 0.75, and no oxide of Hf or Zr could be checked. Other temperatures are nearly unchecked, and the cold values can be much lower still, as Si₃N₄'s was at 100 K.", "at_300_k_w_per_m_k": 0.916, "along_x_y_and_z_at_300_k_w_per_m_k": [0.921, 0.913, 0.914], "by_temperature_w_per_m_k": {"100 K": 0.42, "150 K": 0.601, "200 K": 0.741, "250 K": 0.843, "300 K": 0.916, "400 K": 1.01, "500 K": 1.06, "600 K": 1.09}}, "dielectric_response": {"method": "Perturbation theory in r²SCAN+rVV10 by our DFT code, on a shifted 2×2×2 mesh, with the ions' part from the harmonic modes at Γ. One soft mode can dominate that part in a cell.", "known_error": "These weren't themselves checked against measurements. In 356 oxide cells both constants were a median 2% above those of a method in VASP, whose static constant erred by about 25% against measured oxides. That one was 1.6 to 1.8 times too high for five of nine films with much La or Zr, and only 0.4 to 0.6 of the four highest measured constants, those of Nb₂O₅, SrTa₂O₆, LaLuO₃ and a bismuth borate.", "electronic_dielectric_constant": 4.43, "static_dielectric_constant": 23.3, "mean_born_charges_e": {"Al": 3.04, "Hf": 5.02, "O": -2.49, "Zr": 5.16}}, "notes_on_the_results": {"remarks": ["1 of the 6 melts showed Bragg peaks at first, and ended amorphous only when cooled again, faster."]}, "run_times": ["r²SCAN+rVV10 relaxation, perturbation theory with a field and Allen–Feldman sums in our DFT code (100 atoms): 834 s on 16 vCPUs (AMD EPYC)."]}